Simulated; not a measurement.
{"formula": "AgGeTaO5", "space_group": "C2/c", "property": "orbital make-up of the electronic states", "method": {"name": "r²SCAN, with Löwdin's projections of the states", "program": "our DFT code", "known_error": "In our tests on 61 crystals, our DFT code and VASP agreed within 0.05 eV on a centre and 1 point on a share nine times in ten, but another choice of orbitals often changes a share by 10 to 60% of itself, and typically moves a centre by 0.1 eV, or by 0.3 for an early metal's d and 0.7 for a metal's p."}, "notes": ["Our DFT code projects the states on free atoms' orbitals, made orthogonal by Löwdin's method, and our own script averages over energy, so counts and shares are approximate.", "A shell's centre is the mean energy of the middle 80% of its filled states, over all its element's atoms, and its marks are the means around their 10% and 90% points. Its count includes its share of the bonds, so a formally empty shell has one too.", "What a shell has below the lowest energy that is counted, as in the 2s bands of N, O and F, is left out, so its count can be short.", "Energies are from the valence-band top, and states are counted down to −12 eV, or −17 for Ge 4s. A shell may have gaps between its marks, so its centre is a mean and needn't be a level. Weight in a distant band can pull a mark far out, and the centre too.", "The shares of the highest filled and the lowest empty state are means over any states that are degenerate with them. Those within 0.3 eV can differ, since a flatter band nearby can outweigh that state.", "The rest of the states lies in shells that aren't named, such as most elements' outer s, or in no orbital, as between the atoms. Most metals' empty p shells aren't projected on, so their neighbours' counts and shares take in part of that weight.", "These states are calculated without spin–orbit coupling, which would split Ta 5d.", "The remaining notes are on the crystal's structure and ground state.", "r²SCAN puts Cu's and Ag's filled d levels too high, so such a compound's gap is typically 0.8 to 1.5 eV too narrow, and can close."], "structure": {"cell": {"a": 6.909, "b": 9.01, "c": 7.466, "beta": 115.14}, "sites": [["Ag", "4e", 0, 0.3285, 0.25], ["Ge", "4e", 0, 0.6841, 0.25], ["Ta", "4a", 0, 0, 0], ["O", "4e", 0, 0.0629, 0.25], ["O", "8f", 0.0953, 0.2036, 0.6129], ["O", "8f", 0.199, 0.4345, 0.9091]], "relaxed_in": "r²SCAN", "starting_structure": "a calculated one from the Open Quantum Materials Database"}, "values": {"filled_shells": {"Ag 4d": {"electrons_per_atom": 9.9, "centre_eV": -1.1, "lower_mark_eV": -2.9, "upper_mark_eV": -0.3}, "Ge 4s": {"electrons_per_atom": 0.5, "centre_eV": -8.32, "lower_mark_eV": -8.7, "upper_mark_eV": -6.6}, "Ge 4p": {"electrons_per_atom": 0.9, "centre_eV": -5.23, "lower_mark_eV": -6.2, "upper_mark_eV": -2.7}, "Ta 5d": {"electrons_per_atom": 2.3, "centre_eV": -4.84, "lower_mark_eV": -6.8, "upper_mark_eV": -2.7}, "O 2p": {"electrons_per_atom": 5.0, "centre_eV": -3.5, "lower_mark_eV": -6.3, "upper_mark_eV": -1.3}}, "shares_within_0.3_eV_of_the_valence_band_top_percent": {"Ag 4d": 65, "O 2p": 32, "Ta 5d": 2, "the rest": 2}, "shares_within_0.3_eV_of_the_conduction_band_bottom_percent": {"Ta 5d": 64, "O 2p": 11, "Ge 4s": 10, "Ge 4p": 2, "Ag 4d": 1, "the rest": 13}, "shares_of_the_highest_filled_state_percent": {"Ag 4d": 61, "O 2p": 36, "the rest": 2}, "shares_of_the_lowest_empty_state_percent": {"Ta 5d": 41, "Ge 4s": 16, "O 2p": 10, "Ag 4d": 1, "the rest": 32}}, "ground_state": {"method": "r²SCAN", "program": "our DFT code", "energy_above_hull_meV_per_atom": 9, "magnetic_order": "none"}, "run_times": {"this_property": ["Our DFT code, r²SCAN single point with density of states (16 atoms, 100 k-points, 968-point k-mesh for the density of states): 29 s on 16 vCPUs (AMD EPYC)."]}}